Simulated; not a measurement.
{"formula": "Zr12CuAl3", "space_group": "P4/mmm", "property": "optical response and colour of a metal", "method": {"name": "r²SCAN", "program": "dft", "known_error": "In our tests on 21 metals, its reflectance near 633 nm missed the measured one by 4 percentage points in the median, but by 19 to 28 in copper, TiN and AuAl₂, and in an earlier test by 38 in VN."}, "notes": ["The spectrum is that of independent particles, without local fields or spin–orbit coupling. The free electrons' damping isn't calculated, but taken as 0.1 eV. The transitions between bands are smeared by 0.1 eV, and their lifetimes, which would smooth peaks and dips, are left out.", "A reflectance is a flat surface's at normal incidence, and the colour is that of its mirror reflection in daylight. They and ε are means over polarisations. The film is free-standing and has that mean ε, and the sunlight is AM1.5G. The sphere is far smaller than the wavelength, and a value for a range is a mean over photon energy.", "The lowest plasmon is taken as the first energy at which ε₁ rises through zero with an ε₂ under 2, or under 5 if that zero is sharp. The strongest peak of energy loss can lie far higher. Over 8 eV ε₁ often grazes zero, so the plasmon can be many eV wide, and another zero could have counted. Its energy hasn't been tested against measurement."], "values": {"unscreened_plasma_energy_of_free_electrons_eV": 3.06, "polarisation_of_plasmon_and_onset": "none, as they are those of the mean ε", "lowest_plasmon_eV": 16.18, "interband_onset_eV": null, "reflectance_percent": {"450 nm": 56, "550 nm": 56, "633 nm": 59, "650 nm": 60}, "permittivity_at_633_nm": {"ε1": -4.3, "ε2": 21}, "interband_ε2": {"0.5 eV": 72, "0.75 eV": 67, "1 eV": 54, "1.25 eV": 41, "1.5 eV": 34, "2 eV": 21, "3 eV": 15, "5 eV": 6.4}, "plasmonic_quality_−ε1/ε2_at_633_nm": 0.2, "colour_CIELAB": {"L*": 80, "a*": 1, "b*": 1, "C*": 1}, "sunlight_absorbed_by_an_opaque_piece_percent": 37, "daylight_through_a_10_nm_film_percent": 21, "width_of_hyperbolic_range_eV": 0.0, "absorption_of_a_small_sphere_in_water_um2_per_um3": {"400 to 700 nm": 14, "700 to 1350 nm": 3.9}, "mean_interband_ε2_from_800_to_2500_nm": 52}, "structure": {"cell": {"a": 4.361, "c": 17.417}, "sites": [["Zr", "1a", 0, 0, 0], ["Zr", "1b", 0, 0, 0.5], ["Zr", "2g", 0, 0, 0.2476], ["Zr", "4i", 0, 0.5, 0.1226], ["Zr", "4i", 0, 0.5, 0.3743], ["Cu", "1c", 0.5, 0.5, 0], ["Al", "1d", 0.5, 0.5, 0.5], ["Al", "2h", 0.5, 0.5, 0.2468]], "relaxed_in": "r²SCAN", "starting_structure": "a guess, made by putting other elements into a known structure and scaling its cell"}, "ground_state": {"method": "r²SCAN", "program": "dft", "energy_above_hull_meV_per_atom": 39, "magnetic_order": "none"}, "notes_on_the_results": {"notes": ["The free electrons' plasma energy is 3.06 eV (3.0 across c and 3.1 along c). The mean ε₁ first rises through zero at 0.62 eV, but with an ε₂ of 70 that is too damped to count as a plasmon. The lowest zero that is sharp, or has little loss, is the plasmon at 16.18 eV.", "Up to 8 eV, the mean ε₂ of the transitions between bands has a local peak of 7.2 at 7.0 eV. It is already over 1 at 0.3 eV, the lowest energy that is looked at, so no onset is given. A clear window, in which it stays under 1 just above the plasmon, is looked for only where the plasmon lies under 5 eV.", "The absorption of a small sphere of it in water has no strong, clear peak between 0.5 and 5 eV, but rises to 83 μm² per μm³ by 5 eV. The sphere's plasmon needs ε₁ near −3.5 and a small ε₂.", "From 6.54 eV to 6.78 eV, ε₁ is negative for one polarisation and positive for another, and that is the widest of several such stretches. But to count as hyperbolic it has to be larger in size than ε₂ in both, and no such range is 0.05 eV wide. Within that stretch it comes nearest at 6.72 eV, where ε is −0.90 + 6.8i across c and 0.93 + 7.1i along c."]}, "run_times": {"this_property": ["r²SCAN single point with independent-particle optics (16 atoms, 196 k-points, 98-point k-mesh for the optics, 243 bands, k·p interpolation between the k-points): 4.8 min on 4 vCPUs (Intel Xeon)."]}}